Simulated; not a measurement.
{"formula": "Ni2VSn", "space_group": "Fm-3m", "property": "relaxed structure and ground state", "method": {"name": "vdW-DF2", "program": "VASP 6.6.1", "in_general": "The crystal is relaxed with density functional theory in VASP, a plane-wave PAW code, using vdW-DF2, a nonlocal van der Waals functional, with spin. DFT starts from a learned potential's guess (PET-MAD or PET-OMat) where that lies near the starting structure, and from the starting structure too where the guess goes far. A few collinear magnetic orders are tried wherever a moment survives, and the relaxation keeps the starting symmetry unless such an order lowers it. All this is at 0 K, for perfectly ordered crystals, without zero-point energy, spin–orbit coupling or a Hubbard U. VASP gives the energies, forces and stresses, and our own optimiser moves the atoms and the cell, with the stress corrected for the finite cutoff.", "caveats": ["This functional's exchange is a GGA's, which makes a magnetic insulator's gap far too narrow, or closes it. In our test rev-vdW-DF2 gave NiCl₂ 1.0 eV, where HSE06 gave 4.2."]}, "notes": ["This functional's exchange is a GGA's, which makes a magnetic insulator's gap far too narrow, or closes it. In our test rev-vdW-DF2 gave NiCl₂ 1.0 eV, where HSE06 gave 4.2."], "structure": {"cell": {"a": 6.211}, "sites": [["Ni", "8c", 0.25, 0.25, 0.25], ["V", "4a", 0, 0, 0], ["Sn", "4b", 0.5, 0.5, 0.5]], "relaxed_in": "vdW-DF2", "starting_structure": "a measured one from the Crystallography Open Database", "before_relaxation": {"space_group": "Fm-3m", "cell": {"a": 6.035}, "sites": [["Ni", "8c", 0.25, 0.25, 0.25], ["V", "4a", 0, 0, 0], ["Sn", "4b", 0.5, 0.5, 0.5]]}}, "values": {"volume_Å3_per_atom": 14.98, "density_g_per_cm3": 7.96, "formation_energy_eV_per_atom": 0.037, "band_gap_eV": 0.0, "magnetic_order": "antiferromagnetic", "net_spin_moment_μB_per_formula_unit": 0.0, "largest_atomic_spin_moment_μB": 1.23}, "measured": ["Measured at an unlisted temperature: a = 6.035 Å (Dopovidi Akademii Nauk Ukrains'koi RSR, page 1606, 1963; COD 1522212). The relaxed volume is 9.0% larger."], "notes_on_the_results": {"notes": ["Relaxed Ni₂VSn: space group Fm-3m, 4 atoms in the primitive cell, 14.98 Å³ per atom, 7.96 g/cm³", "Neighbours: Ni has 4 Sn at 2.69 Å, 4 V at 2.69 Å and 6 Ni at 3.11 Å. V has 8 Ni at 2.69 Å and 6 Sn at 3.11 Å. Sn has 8 Ni at 2.69 Å and 6 V at 3.11 Å.", "Formation energy: 0.037 eV per atom, from ferromagnetic fcc Ni (space group Fm-3m), bcc V (space group Im-3m) and grey Sn (space group Fd-3m).", "Magnetism: antiferromagnetic, with no net moment. Spins are opposed in half of the V–V pairs at 4.39 Å and in all at 6.21 Å. The spins form alternating (111) layers, 3.6 Å apart. The moments within atomic spheres, whose radii are about 0.4 of each atom's shortest bond and so grow with it, are Ni ±0.06, V ±1.23 μB.", "This is the lowest state found from five collinear starts. On the structure relaxed from parallel spins, rougher runs with fewer k-points give the states these energies in meV per V, by the share of V–V pairs that are opposed: this order (half at 4.38 Å), −16.0; 2/3 at 4.38 Å (0.9 μB on V), −3.3; no moments, −0.4; parallel (0.3 μB on V), 0. With each relaxed and with the full k-points, this state lies 27 meV per V below the state without moments.", "This order strains the crystal by up to 1.0% and shifts atoms by up to 0.07 Å, which is averaged out in the structure above.", "Band gap (vdW-DF2): none, so it is a metal. The density of states at the Fermi level, averaged over about 0.1 eV, is 1.13 per eV per atom."]}, "run_times": {"this_calculation": ["VASP, vdW-DF2 single point, 11 runs: from 23 s (4 atoms, 5×5×5 k-mesh, spin-polarised, light settings) to 37 min (8 atoms, 400 k-points, spin-polarised) on 16 vCPUs, summing to 57 min.", "The learned potential PET-OMat, finite-difference Hessian to precondition DFT's relaxation, 11 runs: from 6 s to 9 s (both of those: 4 atoms) on 4 vCPUs, summing to 89 s.", "VASP, vdW-DF2 relaxation, 12 runs: from 2.1 min (4 atoms, 7×7×7 k-mesh, 5 steps) to 2.0 h (8 atoms, 196 k-points, spin-polarised, 5 steps) on 16 vCPUs, summing to 4.2 h.", "VASP, vdW-DF2 single point with band energies (8 atoms, 400 k-points, bands at 98 k-points, spin-polarised): 9.6 min on 16 vCPUs (AMD EPYC).", "Together these used 85 vCPU-hours."]}}